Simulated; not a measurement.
{"formula": "C14H14N4O6", "space_group": "P-1", "property": "Bader charges", "method": {"name": "r²SCAN+rVV10, with Bader's analysis of the density", "program": "our DFT code", "known_error": "In our tests on over 100 crystals, our DFT code's and VASP's mean charges of an element differed by 0.01 e in the median, and by about 0.3 e at most, in perchlorates, where our DFT code's match a calculation with all the electrons."}, "notes": ["Sites are numbered by element in the order of the structure's list, and are given only where an element's atoms differ by 0.05 e or more.", "A Bader charge is not an oxidation state: in a salt it's usually smaller, and in an alloy it also counts how the atoms share the space.", "Our own script averages the atoms' charges, and gives any maximum of the density on a bond between two like atoms of a non-metal or metalloid to those atoms.", "The remaining notes are on the crystal's structure and ground state.", "In a crystal of molecules, the gap in r²SCAN+rVV10 was typically 35 to 45% narrower than by G₀W₀ in our tests."], "structure": {"cell": {"a": 3.599, "b": 7.382, "c": 12.347, "alpha": 97.88, "beta": 88.76, "gamma": 93.96}, "sites": [["C", "2i", 0.0182, 0.3283, 0.2745], ["C", "2i", 0.0136, 0.3281, 0.7858], ["C", "2i", 0.1232, 0.5296, 0.1441], ["C", "2i", 0.1221, 0.5346, 0.6518], ["C", "2i", 0.1405, 0.3603, 0.6824], ["C", "2i", 0.2852, 0.2094, 0.6019], ["C", "2i", 0.4587, 0.0576, 0.9536], ["H", "2i", 0.0428, 0.1901, 0.2917], ["H", "2i", 0.0137, 0.1956, 0.8134], ["H", "2i", 0.2388, 0.2619, 0.1154], ["H", "2i", 0.2324, 0.5459, 0.0637], ["H", "2i", 0.2175, 0.5638, 0.5719], ["H", "2i", 0.4154, 0.0583, 0.7249], ["H", "2i", 0.5011, 0.0402, 0.4108], ["O", "2i", 0.2955, 0.2259, 0.5032], ["O", "2i", 0.3459, 0.2141, 0.9834], ["O", "2i", 0.4892, 0.0151, 0.1431], ["N", "2i", 0.1337, 0.3636, 0.1753], ["N", "2i", 0.3935, 0.0636, 0.6425]], "relaxed_in": "r²SCAN+rVV10", "starting_structure": "a measured one, of the deuterated compound, from the Crystallography Open Database"}, "values": {"mean_charges_e": {"C": 0.62, "H": 0.31, "O": -1.27, "N": -1.37}, "charges_of_unlike_sites_e": {"C1": 0.51, "C2": 0.02, "C3": 0.51, "C4": 0.02, "C5": -0.04, "C6": 1.57, "C7": 1.74, "H1": 0.15, "H2": 0.16, "H3": 0.57, "H4": 0.16, "H5": 0.14, "H6": 0.51, "H7": 0.51}, "mean_basin_volumes_Å3": {"C": 8.3, "H": 3.7, "O": 16.5, "N": 14.2}}, "ground_state": {"method": "r²SCAN+rVV10", "program": "our DFT code", "energy_above_hull_meV_per_atom": 181, "magnetic_order": "none"}, "run_times": {"this_property": ["Our DFT code, r²SCAN+rVV10 single point with Bader charges (38 atoms, 140 k-points): 29 s on 16 vCPUs (Intel Xeon)."]}}